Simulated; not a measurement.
{"formula": "C7H17NO2Si", "space_group": "P2_1", "property": "orbital make-up of the electronic states", "method": {"name": "r²SCAN+rVV10, with Löwdin's projections of the states", "program": "our DFT code", "known_error": "In our tests on 61 crystals, our DFT code and VASP agreed within 0.05 eV on a centre and 1 point on a share nine times in ten, but another choice of orbitals often changes a share by 10 to 60% of itself, and typically moves a centre by 0.1 eV, or by 0.3 for an early metal's d and 0.7 for a metal's p."}, "notes": ["Our DFT code projects the states on free atoms' orbitals, made orthogonal by Löwdin's method, and our own script averages over energy, so counts and shares are approximate.", "A shell's centre is the mean energy of the middle 80% of its filled states, over all its element's atoms, and its marks are the means around their 10% and 90% points. Its count includes its share of the bonds, so a formally empty shell has one too.", "Energies are from the valence-band top, and states are counted down to −12 eV. A shell may have gaps between its marks, so its centre is a mean and needn't be a level. Weight in a distant band can pull a mark far out, and the centre too.", "The shares of the highest filled and the lowest empty state are means over any states that are degenerate with them. Those within 0.3 eV can differ, since a flatter band nearby can outweigh that state.", "The rest of the states lies in shells that aren't named, such as most elements' outer s, or in no orbital, as between the atoms.", "The remaining notes are on the crystal's structure and ground state.", "In a crystal of molecules, the gap in r²SCAN+rVV10 was typically 35 to 45% narrower than by G₀W₀ in our tests."], "caution": "Some of these results are doubtful; see the notes after them.", "values": {"filled_shells": {"N 2p": {"electrons_per_atom": 4.0, "centre_eV": -6.87, "lower_mark_eV": -8.6, "upper_mark_eV": -3.2}, "H 1s": {"electrons_per_atom": 0.7, "centre_eV": -5.45, "lower_mark_eV": -11.5, "upper_mark_eV": -2.6}, "Si 3p": {"electrons_per_atom": 1.9, "centre_eV": -3.74, "lower_mark_eV": -11.6, "upper_mark_eV": -1.2}, "C 2p": {"electrons_per_atom": 3.2, "centre_eV": -3.78, "lower_mark_eV": -7.0, "upper_mark_eV": -1.3}, "O 2p": {"electrons_per_atom": 4.7, "centre_eV": -2.48, "lower_mark_eV": -6.5, "upper_mark_eV": -0.1}}, "shares_within_0.3_eV_of_the_valence_band_top_percent": {"O 2p": 78, "C 2p": 13, "N 2p": 3, "H 1s": 2, "Si 3p": 1, "the rest": 3}, "shares_within_0.3_eV_of_the_conduction_band_bottom_percent": {"C 2p": 43, "O 2p": 26, "H 1s": 11, "N 2p": 2, "Si 3p": 1, "the rest": 17}, "shares_of_the_highest_filled_state_percent": {"O 2p": 85, "C 2p": 10, "H 1s": 3, "the rest": 3}, "shares_of_the_lowest_empty_state_percent": {"C 2p": 27, "H 1s": 26, "O 2p": 13, "Si 3p": 2, "N 2p": 1, "the rest": 32}}, "structure": {"cell": {"a": 6.541, "b": 5.828, "c": 12.728, "beta": 101.8}, "sites": [["N", "2a", 0.2165, 0.0026, 0.462], ["H", "2a", -0.0112, 0.4041, 0.1842], ["H", "2a", 0.0554, 0.1265, 0.9121], ["H", "2a", 0.0806, 0.3775, 0.0631], ["H", "2a", 0.1008, 0.5464, 0.7061], ["H", "2a", 0.13, 0.2515, 0.7405], ["H", "2a", 0.1455, 0.9672, 0.5255], ["H", "2a", 0.1775, 0.3503, 0.616], ["H", "2a", 0.1702, 0.1686, 0.4348], ["H", "2a", 0.2329, 0.0201, 0.2446], ["H", "2a", 0.3164, 0.9155, 0.0447], ["H", "2a", 0.377, 1.0015, 0.4882], ["H", "2a", 0.3412, 0.978, 0.7198], ["H", "2a", 0.4472, 0.8994, 0.3325], ["H", "2a", 0.4282, 0.3686, 0.8802], ["H", "2a", 0.4543, 0.6657, 0.023], ["H", "2a", 0.4584, 0.3279, 0.3241], ["H", "2a", 0.4871, 0.7701, 0.8033], ["Si", "2a", 0.3132, 0.6319, 0.1897], ["C", "2a", 0.0577, 0.4978, 0.1257], ["C", "2a", 0.079, 0.3713, 0.675], ["C", "2a", 0.1502, 0.8299, 0.3734], ["C", "2a", 0.1936, 0.5904, 0.4254], ["C", "2a", 0.2866, 0.8643, 0.2902], ["C", "2a", 0.4244, 0.7843, 0.0845], ["C", "2a", 0.498, 0.907, 0.7458], ["O", "2a", 0.0632, 0.4328, 0.3918], ["O", "2a", 0.3558, 0.5689, 0.4957]], "relaxed_in": "r²SCAN+rVV10", "starting_structure": "a measured one from the Crystallography Open Database"}, "ground_state": {"method": "r²SCAN+rVV10", "program": "our DFT code", "energy_above_hull_meV_per_atom": 185, "magnetic_order": "none"}, "notes_on_the_results": {"notes": ["What a shell has below the lowest energy that is counted, as in the 2s bands of N, O and F, is left out, so its count can be short. That limit may run through a band here, so the marks and centres of H 1s and Si 3p may depend on it."]}, "run_times": {"this_property": ["Our DFT code, r²SCAN+rVV10 single point with density of states (56 atoms, 60 k-points, 450-point k-mesh for the density of states): 2.0 min on 16 vCPUs (AMD EPYC)."]}}